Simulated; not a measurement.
{"formula": "Bi4O3(BO3)2", "space_group": "P2_1/c", "property": "the electronic and static permittivities, Born charges and optical vibrations at Γ", "method": {"name": "the dielectric response, starting from the crystal as relaxed in PBEsol", "program": "our DFT code", "run_in": "PBEsol", "as_run": ["Our DFT code calculated the response to a field and the vibrations at Γ by perturbation theory in PBEsol, for the relaxed crystal. The k-mesh may be coarse for the vibrations. It wasn't refined further, since a small error in their forces would change the static permittivity by under 4%."], "by_quantity": ["birefringence: PBEsol, of the electrons alone, at long wavelengths; in size", "refractive index: PBEsol, of the electrons alone, at long wavelengths"], "in_general": "Perturbation theory gives the electronic permittivity and, except in most magnets, the Born charges. Where it can't take the ground state's functional, another stands in. Harmonic vibrations give the ions' part. Against measurements, r²SCAN's electronic permittivity was typically 5% off (HSE06's 2%), at worst 31% high or 66% low, and the top frequency 3%. Across 120 crystals, r²SCAN's static permittivity was typically 4% off below 20, and 21% above. Our DFT code gives the electrons' response and force constants. A repeat uses VASP. Our own scripts take slopes where runs give only forces or Berry phases, impose symmetry and sum rules, find the modes, and apply Gonze and Lee's formulas."}, "caution": "Some of these results are doubtful; see the notes after them.", "structure": {"cell": {"a": 11.146, "b": 6.541, "c": 11.073, "beta": 90.63}, "sites": [["Bi", "4e", 0.0016, 0.0724, 0.1598], ["Bi", "4e", 0.156, 0.5563, 0.0201], ["Bi", "4e", 0.3045, 0.0435, 0.9916], ["Bi", "4e", 0.49, 0.018, 0.3467], ["B", "4e", 0.2495, 0.2326, 0.7658], ["B", "4e", 0.2769, 0.7466, 0.2456], ["O", "4e", 0.0021, 0.5953, 0.8897], ["O", "4e", 0.1149, 0.6046, 0.5059], ["O", "4e", 0.1624, 0.6761, 0.2212], ["O", "4e", 0.1742, 0.2257, 0.8658], ["O", "4e", 0.2095, 0.1876, 0.1575], ["O", "4e", 0.3138, 0.7074, 0.8618], ["O", "4e", 0.3548, 0.733, 0.6487], ["O", "4e", 0.3639, 0.1596, 0.7835], ["O", "4e", 0.4208, 0.1578, 0.514]], "relaxed_in": "PBEsol", "starting_structure": "a measured one from the Crystallography Open Database"}, "values": {"electronic_permittivity": 5.58, "static_permittivity": 34.6, "refractive_index": 2.361, "birefringence": 0.043, "lowest_optical_vibration_at_Γ_in_cm⁻¹": 41, "highest_vibration_at_Γ_without_the_longitudinal_shift_in_cm⁻¹": 1296, "highest_vibration_at_Γ_with_the_longitudinal_shift_in_cm⁻¹": 1302}, "notes_on_the_results": {"notes": ["Our DFT code calculated the response to a field and the vibrations at Γ by perturbation theory in PBEsol, for the relaxed crystal. The k-mesh may be coarse for the vibrations. It wasn't refined further, since a small error in their forces would change the static permittivity by under 4%.", "Electronic permittivity ε∞, with the ions held: 5.44 along b, and from 5.64 to 5.65 in the plane of a and c, with a mean of 5.58. Well below the gap and above the vibrations, the mean gives a refractive index of 2.361, and the birefringence is 0.043.", "Born charges in e, as means over directions, with their range over an element's sites: Bi +4.38 to +4.76, B +2.20 to +2.23, O −2.73 to −2.36.", "Static permittivity, with the ions free and the cell held: 50.0 along b, and from 21.0 to 32.7 in the plane of a and c, with a mean of 34.6. Of the 29.0 that the ions add to the mean, 4.17 comes from the vibration at 80 cm⁻¹ (kinetic energy 74% Bi and 23% O), 3.03 from that at 161 cm⁻¹ (68% O, 21% Bi and 11% B) and 3.01 from that at 133 cm⁻¹ (74% O and 16% Bi). The lowest vibration that adds 0.1 or more is at 41 cm⁻¹ (92% Bi), and adds 0.53. The polar vibrations' mean frequency, weighted by what each adds and taken over inverse squares, is 97 cm⁻¹.", "Optical vibrations at Γ, without the longitudinal shift, run from 41 to 1296 cm⁻¹, and number 177. The lowest one's kinetic energy is 92% Bi, and the highest one's 74% B and 26% O. With the field that a long polar wave brings, the highest frequency in any direction is 1302 cm⁻¹."]}, "run_times": {"this_calculation": ["Our DFT code, PBEsol DFPT Γ-point phonons, permittivity and Born charges with their ground state (60 atoms, 24 k-points, further k-points of its own for the field's response): 5.9 min on 16 vCPUs (AMD EPYC)."]}}